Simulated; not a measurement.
{"formula": "MgHfNiIr", "space_group": "F-43m", "property": "plasma frequency and Fermi velocity", "method": {"name": "r²SCAN", "program": "The DFT code and BoltzTraP2 26.3.1", "known_error": "In our tests on 28 metals, its plasma frequencies missed the measured ones by 13% in the median and were mostly too high, most of all in the magnets Fe and FeSn, at 1.7 and 2.6 times the measured."}, "notes": ["BoltzTraP2 interpolated the bands from 120 irreducible k-points. The sums over the Fermi surface are at 300 K, without spin–orbit coupling. The plasma frequency is Drude's, unscreened. All electrons are taken to have one mean free path λ, which isn't calculated. Correlations that make electrons heavier are left out."], "structure": {"cell": {"a": 6.279}, "sites": [["Mg", "4a", 0, 0, 0], ["Hf", "4b", 0.5, 0.5, 0.5], ["Ni", "4c", 0.25, 0.25, 0.25], ["Ir", "4d", 0.75, 0.75, 0.75]], "relaxed_in": "r²SCAN", "starting_structure": "a calculated one from the Alexandria database"}, "values": {"plasma_frequency_eV": 5.59, "rms_fermi_velocity_1e5_m_per_s": 6.04, "resistivity_times_mean_free_path_1e-16_ohm_m2": 9.88}, "ground_state": {"method": "r²SCAN", "program": "dft", "energy_above_hull_meV_per_atom": 18, "magnetic_order": "none"}, "notes_on_the_results": {"notes": ["On their own k-mesh, these sums have 0.51 states per eV and atom at the Fermi level."]}, "run_times": {"this_property": ["r²SCAN single point with band energies, 3 runs (4 atoms, 9×9×9 k-mesh): from 9 s (bands at 56 k-points) to 19 s (bands at 320 k-points) on 4 vCPUs (AMD EPYC), summing to 39 s.", "BoltzTraP2, band interpolation and Boltzmann transport, 2 runs (4 atoms, 3 bands): 6 s (56 irreducible k-points) and 7 s (120 irreducible k-points) on 4 vCPUs (AMD EPYC).", "Together these used 3.5 vCPU-minutes."]}}